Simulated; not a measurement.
{"formula": "K3Ta2AsS11", "space_group": "Cc", "property": "relaxed structure and ground state", "method": {"name": "PBEsol", "program": "VASP 6.6.1", "in_general": "The crystal is relaxed with density functional theory in VASP, a plane-wave PAW code, using PBEsol, a GGA functional, with spin. DFT starts from a learned potential's guess (PET-MAD or PET-OMat) where that lies near the starting structure, and from the starting structure too where the guess goes far. A few collinear magnetic orders are tried wherever a moment survives, and the relaxation keeps the starting symmetry unless such an order lowers it. All this is at 0 K, for perfectly ordered crystals, without zero-point energy, spin–orbit coupling, a Hubbard U or long-range dispersion forces. VASP gives the energies, forces and stresses, and our own optimiser moves the atoms and the cell, with the stress corrected for the finite cutoff."}, "structure": {"cell": {"a": 14.269, "b": 12.525, "c": 9.357, "beta": 99.41}, "sites": [["K", "4a", 0, 0.0669, 0], ["K", "4a", 0.1173, 0.4158, 0.7579], ["K", "4a", 0.2448, 0.0738, 0.6615], ["Ta", "4a", 0.201, 0.2297, 0.2772], ["Ta", "4a", 0.3862, 0.2959, 0.0901], ["As", "4a", 0.4646, 0.1591, 0.8205], ["S", "4a", 0.0365, 0.1656, 0.6813], ["S", "4a", 0.0955, 0.306, 0.0708], ["S", "4a", 0.1177, 0.3457, 0.4298], ["S", "4a", 0.1325, 0.0781, 0.3317], ["S", "4a", 0.2051, 0.2086, 0.0168], ["S", "4a", 0.2984, 0.4624, 0.0361], ["S", "4a", 0.3056, 0.4078, 0.2473], ["S", "4a", 0.3341, 0.2502, 0.4792], ["S", "4a", 0.3686, 0.1663, 0.3017], ["S", "4a", 0.4009, 0.3219, 0.8331], ["S", "4a", 0.3967, 0.1037, 0.0152]], "relaxed_in": "PBEsol", "starting_structure": "a measured one from the Crystallography Open Database", "before_relaxation": {"space_group": "Cc", "cell": {"a": 14.257, "b": 12.415, "c": 9.451, "beta": 100.12}, "sites": [["K", "4a", 0, 0.0671, 0], ["K", "4a", 0.1236, 0.4172, 0.7559], ["K", "4a", 0.2477, 0.0752, 0.6657], ["Ta", "4a", 0.2015, 0.2287, 0.2781], ["Ta", "4a", 0.3895, 0.2894, 0.094], ["As", "4a", 0.4659, 0.1484, 0.8279], ["S", "4a", 0.0386, 0.1686, 0.6828], ["S", "4a", 0.0967, 0.3052, 0.0686], ["S", "4a", 0.1202, 0.3489, 0.4289], ["S", "4a", 0.1321, 0.0787, 0.3321], ["S", "4a", 0.2045, 0.2043, 0.0201], ["S", "4a", 0.3028, 0.4581, 0.035], ["S", "4a", 0.3089, 0.4073, 0.2439], ["S", "4a", 0.336, 0.2475, 0.4804], ["S", "4a", 0.3691, 0.1612, 0.3073], ["S", "4a", 0.3999, 0.3108, 0.8359], ["S", "4a", 0.4057, 0.0947, 0.0237]]}}, "values": {"volume_Å3_per_atom": 24.26, "density_g_per_cm3": 3.65, "formation_energy_eV_per_atom": -0.859, "band_gap_eV": 1.76, "least_direct_gap_eV": 1.83, "magnetic_order": "none"}, "measured": ["Measured at 100 K: a = 14.257 Å, b = 12.415 Å, c = 9.451 Å and β = 100.12° (Bera et al., Journal of the American Chemical Society, 2008; COD 4101693). The relaxed volume is 0.2% larger. In the measured cell, the relaxed fractional coordinates put every atom within 0.16 Å of its measured place."], "notes_on_the_results": {"notes": ["Relaxed K₃Ta₂AsS₁₁: space group Cc, 34 atoms in the primitive cell, 24.26 Å³ per atom, 3.65 g/cm³", "Neighbours: K1 has 11 S at 3.21 to 3.89 Å [1 more S at 4.12 Å]. K2 has 11 S at 3.19 to 3.89 Å and 1 As at 3.85 Å [1 more S at 4.16 Å]. K3 has 9 S at 3.09 to 3.85 Å and 1 As at 3.42 Å [1 more S at 4.00 Å]. Ta1 has 7 S at 2.23 to 2.72 Å [distorted TaS₇ pentagonal bipyramid]. Ta2 has 7 S at 2.23 to 2.79 Å [distorted TaS₇ pentagonal bipyramid]. As has 3 S (1 at 2.24, 1 at 2.26 and 1 at 2.31 Å) and 2 K at 3.42 and 3.85 Å. S1 and S4 have 1 Ta at 2.23 Å and 4 K at 3.09 to 3.38 Å. S2 has 1 S at 2.11 Å, 1 Ta at 2.44 Å (S–S–Ta 65°) and 3 K (1 at 3.30, 1 at 3.31 and 1 at 3.89 Å). S3 has 1 As at 2.26 Å, 1 Ta at 2.47 Å (As–S–Ta 104°) and 2 K at 3.19 and 3.39 Å. S5 has 1 S at 2.11 Å, 2 Ta at 2.46 and 2.79 Å and 4 K at 3.40 to 3.85 Å. S6 and S8 have 1 S at 2.08 to 2.09 Å, 1 Ta at 2.44 to 2.46 Å (S–S–Ta 65 to 66°) and 2 K at 3.18 to 3.40 Å. S7 and S9 have 1 S at 2.08 to 2.09 Å, 2 Ta at 2.45 to 2.72 Å and 2 K at 3.35 to 3.78 Å. S10 has 1 As at 2.24 Å, 1 Ta at 2.47 Å (As–S–Ta 92°) and 2 K at 3.62 and 3.89 Å. S11 has 1 As at 2.31 Å, 1 Ta at 2.52 Å (As–S–Ta 89°) and 3 K (1 at 3.53, 1 at 3.58 and 1 at 3.67 Å). The shortest Ta–Ta distance is 3.50 Å, K–Ta 3.91 Å and K–K 3.98 Å.", "Formation energy: −0.859 eV per atom, from bcc K (space group Im-3m), bcc Ta (space group Im-3m), grey As (space group R-3m) and orthorhombic S₈ (space group Fddd).", "Magnetism: no moments survive from a start with parallel spins.", "Band gap (PBEsol): 1.76 eV, indirect, from the zone-boundary point k = (1, 0, 0) to a point near k = (0.85, 0, −0.58). At their nearest, the two edges' k-points lie 0.28 Å⁻¹ apart. The least direct gap is 1.83 eV, at a point near k = (0.72, 0.03, 0.38). Here k is in the reciprocal axes of the conventional cell."]}, "run_times": {"this_calculation": ["The learned potential PET-MAD, first guess at the structure, which DFT may not use (34 atoms): 16 s on 4 vCPUs (AMD EPYC).", "VASP, PBEsol single point, 2 runs (34 atoms): 2.7 min (9 k-points, spin-polarised, light settings) and 3.8 min (30 k-points) on 32 vCPUs (AMD EPYC).", "The learned potential PET-OMat, finite-difference Hessian to precondition DFT's relaxation (34 atoms): 25 s on 4 vCPUs (AMD EPYC).", "VASP, PBEsol relaxation (34 atoms, 9 k-points, 5 steps): 6.1 min on 32 vCPUs (AMD EPYC).", "VASP, PBEsol single point with band energies (34 atoms, 12 k-points, bands at 167 k-points): 28 min on 32 vCPUs (AMD EPYC).", "Together these used 22 vCPU-hours."]}}